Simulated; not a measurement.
{"formula": "Cs4AmO5", "space_group": "I4", "property": "electric field gradients and quadrupole couplings", "method": {"name": "r²SCAN", "program": "dft", "known_error": "In our tests on 74 crystals, none a known magnet or with a U, 83 quadrupole couplings lay typically 10% from the measured ones, but small ones can be far off, and in four salts with nearly degenerate d orbitals Fe's Mössbauer splittings were mostly 1.6 to 3 times too large."}, "notes": ["The gradients are for atoms at rest. Vzz is the tensor's principal value of largest size. A coupling is the size of eQVzz/h, for the isotope's tabulated quadrupole moment Q (Stone, IAEA, INDC(NDS)-0833, 2021). A site's number counts its element's sites in the structure's order.", "Spin–orbit coupling is left out, which can move the gradients at and beside Am. In our tests it moved some heavy elements' by next to nothing, and Bi's in Bi₂Se₃ by over half.", "The gradients are those of the magnetic state, whose order, uneven filling of the orbitals or slight distortion can give a site a gradient or an asymmetry that the structure's symmetry forbids. Where it makes a site's atoms differ, the largest is given. An NQR line leaves out the hyperfine field of that order, which would split it.", "The remaining notes are on the crystal's structure and ground state.", "Nearly all the compounds of Am from which the hull is built are copies of like elements' compounds, so a missing competing phase is likelier than usual.", "A partly filled 5f shell has several states in r²SCAN, and a calculation can end in one that is up to 0.1 eV per atom above the lowest, with another gap and another ranking of the magnetic orders. In our tests against measurement, r²SCAN bound trivalent americium too weakly, by about 0.8 eV for each Am atom, and tetravalent by 0.4. So it can make americium divalent where it really isn't.", "r²SCAN puts the filled 5f levels of americium too high and the empty ones too low, so the real gap may be much wider than r²SCAN's, as it was by 1.5 to 2 eV in our tests of three dioxides.", "r²SCAN can choose the wrong magnetic order, or give one to a crystal that really has none."], "caution": "Some of these results are doubtful; see the notes after them.", "values": {"sites": {"Cs": {"Vzz_1e21_V_per_m2": 12.6, "asymmetry": 0.96, "isotope": "133Cs", "quadrupole_coupling_size_MHz": 1.04, "highest_NQR_line_MHz": 0.201}, "Am": {"Vzz_1e21_V_per_m2": null}, "O1": {"Vzz_1e21_V_per_m2": 5.48, "asymmetry": 0.0, "Vzz_axis": "along c (towards a neighbouring Am)", "isotope": "17O", "quadrupole_coupling_size_MHz": 3.39, "highest_NQR_line_MHz": 1.02}, "O2": {"Vzz_1e21_V_per_m2": -6.48, "asymmetry": 0.68, "Vzz_axis": "at right angles to c", "isotope": "17O", "quadrupole_coupling_size_MHz": 4.01, "highest_NQR_line_MHz": 1.12}}}, "structure": {"cell": {"a": 9.079, "c": 5.782}, "sites": [["Cs", "8c", 0.095, 0.2978, 0], ["Am", "2a", 0, 0, 0.4794], ["O", "2a", 0, 0, 0.1107], ["O", "8c", 0.0735, 0.2061, 0.4956]], "relaxed_in": "r²SCAN", "starting_structure": "a guess, made by putting other elements into another crystal's structure, with its cell estimated from like compounds, by learned potentials and a fit to DFT's volumes"}, "ground_state": {"method": "r²SCAN", "program": "dft", "energy_above_hull_meV_per_atom": 30, "magnetic_order": "antiferromagnetic"}, "notes_on_the_results": {"notes": ["In 10²¹ V/m², Vzz comes out as +61.8 (asymmetry 0.00) at Am. That isn't given as a value, since the f shell may be partly filled, and this calculation can't be relied on for which of its orbitals are filled.", "By Löwdin's projections, O1's p orbital along the axis of Vzz holds 1.52 electrons, and the two across it 1.66 each on average; O2's p orbital along the axis of Vzz holds 1.68 electrons, and the two across it 1.51 each on average. These counts move charge from anions to cations, so they compare only between sites with like neighbours, and to about 0.03 electron. In our tests an imbalance of under 0.2 electron followed the gradient poorly.", "Where the asymmetry is near 1, Vzz's sign and axis say little.", "The remaining notes are on the crystal's structure and ground state.", "The crystal lies 30 meV per atom above another structure of this formula, one built by analogy with a form of K₄UO₅, in space group P-1.", "The ground state's moments on americium are the spins alone, without the orbital moments that spin–orbit coupling brings. The real moments on americium, and their order, may be quite different, or they may vanish."]}, "run_times": {"this_property": ["r²SCAN single point with electric field gradients (20 atoms, 96 k-points, spin-polarised): 13 min on 16 vCPUs (Intel Xeon).", "r²SCAN single point (20 atoms, 96 k-points, spin-polarised): 14 min on 16 vCPUs (Intel Xeon).", "Together these used 7.1 vCPU-hours."]}}